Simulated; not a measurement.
{"step": "BHF* → BH* + F*", "face": "Ir(100)", "about": "Part of a network of reactions for the thermal atomic layer deposition of Ir on itself. The slab was cut from the crystal at rev-vdW-DF2's lattice (a = 3.859 Å), and is 7.7 Å thick, with its lowest 60% of atoms held. In rev-vdW-DF2 its surface energy is 22% above that of the lowest face that was tried, (111). In rev-vdW-DF2's tests of this slab with Cl, CO and an adatom, a finer k-mesh than the energies' moved an energy of adsorption by up to 0.009 eV (0.5%), a wider cell (where the site was the same) by 0.02 eV (0.9%), and more held layers by 0.06 eV (3.3%), where the percentages are of those energies' mean size. This face is as it was cut. A real clean Ir(100) takes on a denser, nearly hexagonal top layer, which many adsorbates undo, and which wasn't calculated.", "method": "Plane-wave PAW DFT in our DFT code. rev-vdW-DF2 made the structures and vibrations, from starts that learned potentials proposed, and r²SCAN+rVV10, optB88-vdW and RPBE are single points on those structures. optB88-vdW is close kin to rev-vdW-DF2, so their agreement shows little, and RPBE has no dispersion, so it binds large fragments too weakly. A star marks what is adsorbed. Each fragment is alone in its cell on a clean face, where a film that grows is crowded and rough. Energies are electronic, with no zero-point energy unless they say so. The slab is Ir80, with its lowest 48 atoms held, in a cell of 1.19 nm² by 22.5 Å, with a dipole correction. Its k-mesh is 2×2 shifted for structures and 3×3 shifted for energies, which are extrapolated from a Gaussian smearing of 0.2 eV. Each energy had a search for lower electronic states. rev-vdW-DF2's also tested for a magnet, and the other methods have spin only where it found one. Wavenumbers are with the slab held still, so by the reduced mass the stretch of a bond to one of its atoms is too low, by up to about half where that atom is much the lighter. Reactants and products are each at their lowest found, and apart, from runs that aren't among those timed here. Atoms count as bonded within 1.22 times the sum of their covalent radii plus 0.1 Å, and hollows of different stacking aren't told apart.", "search": "The learned potential PET-MAD began 18 scans and 40 guesses with the bonds half made, and refined the lowest, which it also tried at 24 other places. Another learned potential climbed from 32 copies of the lowest tops. DFT tried 2 of the lowest paths, and a lower one may exist. Moves between sites and conformers are taken to be faster than the step. One calculator jumped between all these structures, which is the likely cause of any warning on its trajectory's energy.", "known_errors": ["Against 15 barriers of small molecules on Ru, Rh, Ir and NiAl, derived from measurements (three are those of functionals that match molecular beams, one of them RPBE), the mean absolute error was 0.41 eV (46% of the mean size) in rev-vdW-DF2, 0.50 (55%) in r²SCAN+rVV10, 0.35 (39%) in optB88-vdW and 0.16 (18%) in RPBE. On average rev-vdW-DF2 put the 7 from the gas 0.56 eV (77%) too low, the 5 splittings on the surface 0.29 eV (31%) too low and the 3 recombinations 0.28 eV (22%) too high. In rev-vdW-DF2, 29 differences between them of over 0.2 eV (0.87 on average) were 58% off, and 86% had the right sign. So rev-vdW-DF2 missed our pass mark (0.2 eV and 25%, with differences under 50% off and 85% right in sign). RPBE met it. Trends between faces are barely tested. No measured case had a halogen, a precursor or a large ligand, or was on Mo or a silicide.", "A random 162 steps were searched again on PET-MAD alone, about three times as hard and from another seed. In rev-vdW-DF2 its top was over 0.1 eV lower (about 14% of a typical barrier) in 24, and that much higher in 11. Only 10 of the lower ones were converged saddles that lead to the products, and those were at most 0.5 eV lower.", "As a test of the program alone, VASP made r²SCAN+rVV10 single points on the same structures for 1099 steps of smaller fragments without spin. Its barriers differed from our DFT code's by a mean 0.004 eV (0.6% of their mean size), and by at most 0.03."], "outcome": "The top is a saddle that was converged on DFT's forces, with a negative curvature along its mode. DFT relaxations from its two sides gave the structures before and after it. Those could stop at 0.05 eV/Å, so either may be a shelf and no true minimum.", "top_above_the_reactants_eV": {"rev-vdW-DF2": 0.72, "r²SCAN+rVV10": 0.62, "optB88-vdW": 0.72, "RPBE": 0.85, "range": "0.23 eV, 32% of their mean size (0.10 eV without RPBE)"}, "reaction_energy_eV": {"rev-vdW-DF2": -0.05, "r²SCAN+rVV10": -0.24, "optB88-vdW": 0.03, "RPBE": 0.03, "range": "0.27 eV, of values near zero (0.27 eV without RPBE)", "signs": "too near zero to tell"}, "rates": {"about": "By transition-state theory, at kT/h over the highest in free energy of the top and the two sides, with no tunnelling, diffusion or count of equivalent paths. Where two fragments meet, a constant is per site, and is to be multiplied by both coverages. The adsorbate's atoms vibrate harmonically on a rigid slab, with imaginary modes and those under 50 cm⁻¹ raised to that, which understates the entropy of what is loosely bound.", "°C": [200, 300, 400], "forward": {"rev-vdW-DF2_zero_point_change_to_the_top_eV": -0.02, "rev-vdW-DF2_prefactor_over_the_top_at_300_°C_per_s": "5.5e+11", "log10_rate_constant_per_s": {"rev-vdW-DF2": [4.2, 5.5, 6.5], "r²SCAN+rVV10": [5.3, 6.4, 7.2], "optB88-vdW": [4.2, 5.5, 6.5], "RPBE": [2.8, 4.4, 5.5], "range": [2.5, 2.0, 1.7], "range_without_RPBE": [1.1, 0.9, 0.7]}}, "backward": {"rev-vdW-DF2_zero_point_change_to_the_top_eV": 0.01, "rev-vdW-DF2_prefactor_over_the_top_at_300_°C_per_s": "5.5e+12", "log10_rate_constant_per_s": {"rev-vdW-DF2": [4.4, 5.9, 6.9], "r²SCAN+rVV10": [3.5, 5.1, 6.2], "optB88-vdW": [5.3, 6.6, 7.5], "RPBE": [3.8, 5.4, 6.5], "range": [1.8, 1.5, 1.3], "range_without_RPBE": [1.8, 1.5, 1.3]}}}, "in_rev-vdW-DF2": {"apart": {"BHF*": "B to 2 Ir", "BH*": "B to 4 Ir", "F*": "F to 2 Ir"}, "along_the_path": {"before": {"eV_against_the_top_on_the_structures_mesh": -0.73, "parting_B1–F3_Å": 1.35, "bonded": "B to 2 Ir"}, "top": {"eV_against_the_top_on_the_structures_mesh": 0.0, "parting_B1–F3_Å": 2.05, "bonded": "B to 2 Ir; F to 2 Ir"}, "after": {"eV_against_the_top_on_the_structures_mesh": -0.75, "parting_B1–F3_Å": 4.13, "bonded": "B to 4 Ir; F to 2 Ir"}}, "at_the_top": {"bonds_to_the_slab_Å": {"B1–Ir(s)": [2.08, 2.08], "F3–Ir(s)": [2.21, 2.21]}, "own_bonds_Å": {"B1–H2": 1.2}, "bader_charge_e": -0.19, "bader_charges_e": {"B1": 0.98, "H2": -0.54, "F3": -0.62}, "work_function_eV": {"clean": 5.81, "with_it": 5.86}, "d_band_centre_of_the_bonded_atoms_when_clean_eV": -2.02, "largest_move_of_a_slab_atom_Å": 0.1, "wavenumbers_cm-1": "247i 171 187 321 336 580 585 766 2599", "structure_Å": "B1 0.00 0.00 1.59; H2 0.00 -0.09 2.78; F3 0.00 2.05 1.70; Ir(s) -1.34 -0.42 0.05; Ir(s) 1.34 -0.42 0.05; Ir(s) -1.45 2.32 0.05; Ir(s) 1.45 2.32 0.05"}}, "run_times": ["a search for a fragment's poses with the learned potential PET-MAD (83 atoms): 270 s on 16 vCPUs (Intel Xeon).", "a search for a step's saddles with the learned potential PET-MAD (83 atoms): 2,491 s on 16 vCPUs (Intel Xeon).", "rev-vdW-DF2 search for a saddle and its ends in our DFT code, with the learned potential PET-MAD choosing the steps (83 atoms): 1,505 s on 16 vCPUs (Intel Xeon).", "rev-vdW-DF2 relaxation of a slab in our DFT code (80 atoms): 58 s on 16 vCPUs (Intel Xeon).", "rev-vdW-DF2 single point on a slab in our DFT code, with a search for lower electronic states, 3 runs (80 to 83 atoms): 42 to 796 s each on 16 vCPUs (AMD EPYC, Intel Xeon).", "r²SCAN+rVV10 single point on a slab in our DFT code, with a search for lower electronic states, 2 runs (80 to 83 atoms): 156 to 184 s each on 16 vCPUs (AMD EPYC).", "optB88-vdW single point on a slab in our DFT code, with a search for lower electronic states, 2 runs (80 to 83 atoms): 50 to 99 s each on 16 vCPUs (AMD EPYC, Intel Xeon).", "RPBE single point on a slab in our DFT code, with a search for lower electronic states, 2 runs (80 to 83 atoms): 84 to 93 s each on 16 vCPUs (Intel Xeon).", "searches for saddles and their ends with a learned potential, and not DFT (83 atoms): 15 s on one shared H100.", "rev-vdW-DF2 force constants of an adsorbate by finite differences in our DFT code (83 atoms): 524 s on 16 vCPUs (Intel Xeon)."]}